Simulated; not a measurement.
{"formula": "UIn3", "space_group": "Pm-3m", "property": "optical response and colour of a metal", "method": {"name": "r²SCAN", "program": "dft", "known_error": "In our tests on 21 metals, its reflectance near 633 nm missed the measured one by 4 percentage points in the median, but by 19 to 28 in copper, TiN and AuAl₂, and in an earlier test by 38 in VN."}, "notes": ["The spectrum is that of independent particles, without local fields or spin–orbit coupling. The free electrons' damping isn't calculated, but taken as 0.1 eV. The transitions between bands are smeared by 0.1 eV, and their lifetimes, which would smooth peaks and dips, are left out.", "A reflectance is a flat surface's at normal incidence, and the colour is that of its mirror reflection in daylight. They and ε are means over polarisations. The film is free-standing and has that mean ε, and the sunlight is AM1.5G. The sphere is far smaller than the wavelength, and a value for a range is a mean over photon energy.", "These are the figures of the magnetic order that is given, and can change much with that order. The plasma energy and colour can be far off if the moments are false. Correlation, which makes the electrons of a narrow f band heavier, is left out, so the real plasma energies are probably lower. r²SCAN misplaces the f levels of uranium, so the transitions from or to them are unreliable.", "The lowest plasmon is taken as the first energy at which ε₁ rises through zero with an ε₂ under 2, or under 5 if that zero is sharp. The strongest peak of energy loss can lie far higher. Over 8 eV ε₁ often grazes zero, so the plasmon can be many eV wide, and another zero could have counted. Its energy hasn't been tested against measurement.", "The remaining notes are on the crystal's structure and ground state.", "A partly filled 5f shell has several states in r²SCAN, and a calculation can end in one that is up to 0.1 eV per atom above the lowest, with another gap and another ranking of the magnetic orders. In our tests, r²SCAN's volumes for metals with moments on uranium ran from 4% too small to 7% too large.", "DFT can miss strong correlation in the 5f bands of uranium, so the real states at the Fermi level may be quite different.", "r²SCAN can give a metal moments that are too large, or that the real one lacks, and can choose the wrong order."], "caution": "The crystal's structure or ground state is in some doubt; see the notes after the results.", "structure": {"cell": {"a": 4.63}, "sites": [["U", "1a", 0, 0, 0], ["In", "3c", 0, 0.5, 0.5]], "relaxed_in": "r²SCAN", "starting_structure": "a measured one from the Crystallography Open Database"}, "values": {"unscreened_plasma_energy_of_free_electrons_eV": 4.94, "lowest_plasmon_eV": 12.54, "interband_onset_eV": null, "reflectance_percent": {"450 nm": 62, "550 nm": 66, "633 nm": 66, "650 nm": 65}, "permittivity_at_633_nm": {"ε1": -7.4, "ε2": 34}, "interband_ε2": {"0.5 eV": 17, "0.75 eV": 23, "1 eV": 38, "1.25 eV": 31, "1.5 eV": 35, "2 eV": 33, "3 eV": 11, "5 eV": 11}, "plasmonic_quality_−ε1/ε2_at_633_nm": 0.21, "colour_CIELAB": {"L*": 85, "a*": -1, "b*": 3, "C*": 3}, "sunlight_absorbed_by_an_opaque_piece_percent": 37, "daylight_through_a_10_nm_film_percent": 16, "absorption_of_a_small_sphere_in_water_um2_per_um3": {"400 to 700 nm": 14, "700 to 1350 nm": 3.7}, "mean_interband_ε2_from_800_to_2500_nm": 29}, "ground_state": {"method": "r²SCAN", "program": "dft", "energy_above_hull_meV_per_atom": 0, "magnetic_order": "antiferromagnetic"}, "notes_on_the_results": {"notes": ["The mean ε₁ first rises through zero at 0.77 eV, but with an ε₂ of 29 that is too damped to count as a plasmon. The lowest zero that is sharp, or has little loss, is the plasmon at 12.54 eV.", "Up to 8 eV, the mean ε₂ of the transitions between bands has local peaks of 38 at 1.0 eV, 41 at 1.7 eV and 11 at 4.9 eV. It is already over 1 at 0.3 eV, the lowest energy that is looked at, so no onset is given. A clear window, in which it stays under 1 just above the plasmon, is looked for only where the plasmon lies under 5 eV.", "The absorption of a small sphere of it in water has no strong, clear peak between 0.5 and 5 eV, but rises to 48 μm² per μm³ by 5 eV. The sphere's plasmon needs ε₁ near −3.5 and a small ε₂.", "The remaining notes are on the crystal's structure and ground state.", "The ground state's moments on uranium are the spins alone, without the orbital moments that spin–orbit coupling brings. The real moments on uranium, and their order, may be quite different, and in many such metals they vanish."]}, "run_times": {"this_property": ["r²SCAN single point with independent-particle optics (8 atoms, 432 k-points, 80 empty bands, spin-polarised): 13 min on 4 vCPUs (AMD EPYC)."]}}